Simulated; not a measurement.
{"material": "amorphous Si₇₁B₁₃Al₈Sr₈ oxynitride with 62% N", "family": "silicate glasses and oxynitrides", "design": {"base": "Si", "second": "Al", "second_percent": 8, "third": "B", "third_percent": 13, "fourth": "Sr", "fourth_percent": 8, "nitrogen": 62}, "nominal_atomic_percent": {"Al": 3.35, "B": 5.45, "N": 36.01, "O": 22.07, "Si": 29.76, "Sr": 3.35}, "method": "One cell of this glass, which learned potentials quenched from the melt and DFT then relaxed. One cell's values scatter about the glass's. Springs kept the hot anions from pairing. So fast a quench leaves more disorder than a real glass has, and the composition may really crystallise or unmix. VASP then calculated the cells in r²SCAN+rVV10 at one k-point, without spin. A cell counts as relaxed if no force is over 0.15 eV/Å. A learned potential proposes how the ions follow a strain or a field, and directions in which it slides are pinned. That can leave one cell's modulus a fifth too high. The moduli are Voigt's averages, an upper bound. Neighbours are counted within 1.32 times the cation's usual distance to its three nearest anions, and their means are over the cations. The mean bond length averages each kind of bond's median. The formation energy is from the elements' crystals and molecules, whose runs had their own cutoff and k-meshes, with no correction. The electrons' responses are plain r²SCAN's. The spectrum is of independent electrons on a finer mesh, with the empty bands raised by HSE06's shift. Tauc's line is fitted where α is 30,000 to 200,000 per cm, and no gap is given where it ends well below the cells' lowest transitions. The index is at 633 nm, from ε∞ in a finite field, with that spectrum's dispersion.", "check_against_measurements": {"summary": "Against measurements on dense films and bulk glasses of oxides and oxynitrides, this method's mean error, and its root-mean-square error in a change, were: density 1% low and 5% (45 cases); Young's modulus 18% low and 21% (29 cases); index 1% high and 3% (34 cases); dielectric constant κ 3% low and 37% (76 cases); Tauc gap 13% low and 23% (31 cases, and 1 with no value). Over amorphous materials of all sorts, they were 1% high and 2% for 50 bond lengths, and 1% high and 13% for 53 coordination numbers. No formation energy or thermal conductivity was compared.", "properties": {"density": {"bar": "met", "least_change_taken_as_resolved": "12%"}, "Young's modulus": {"bar": "missed, with an error in a change of 21% (23% among films), against a bar of 11% and 64% for predicting no change", "least_change_taken_as_resolved": "26%"}, "refractive index": {"bar": "missed, with an error in a change of 4.1% among films, against a bar of 3.5% and 19% for predicting no change", "least_change_taken_as_resolved": "7%"}, "dielectric constant κ": {"bar": "missed, with an error in a change of 37% (45% among films), against a bar of 15% and 90% for predicting no change", "least_change_taken_as_resolved": "45%"}, "Tauc gap": {"bar": "missed, with an error in a change of 23%, against a bar of 9% and 39% for predicting no change", "least_change_taken_as_resolved": "26%"}, "mean bond length": {"bar": "missed, with an error in a change of 2.7% among films, against a bar of 2% and 22% for predicting no change", "least_change_taken_as_resolved": "4%"}, "mean coordination number": {"bar": "missed, with an error in a change of 13% (15% among films), against a bar of 10% and 69% for predicting no change", "least_change_taken_as_resolved": "17%"}}}, "caution": "Some of these results are doubtful; see the notes after them.", "atoms_in_the_cell": {"Al": 3, "B": 5, "N": 36, "O": 22, "Si": 30, "Sr": 4}, "density_g_per_cm3": 2.735, "youngs_modulus_gpa": 103.936, "mean_coordination": 4.024, "mean_bond_length_angstrom": 1.833, "formation_energy_ev_per_atom": -1.718, "static_dielectric_constant": 8.126, "refractive_index": 1.793, "tauc_gap_ev": 4.429, "bulk_modulus_gpa": 72.066, "shear_modulus_gpa": 41.256, "electronic_dielectric_constant": 3.133, "hse06_gap_between_levels_at_gamma_ev": 3.606, "failures": [], "structure_from_the_learned_potential": {"cubic_cell_side_angstrom": 10.989, "positions_angstrom": {"Al": [[0.837, 4.867, 6.043], [1.052, 10.768, 6.395], [9.638, 1.9, 0.224]], "B": [[4.984, 2.573, 6.482], [7.377, 3.417, 6.924], [9.156, 3.945, 8.486], [8.613, 0.052, 8.79], [10.825, 2.165, 6.284]], "N": [[5.199, 10.224, 6.732], [3.869, 1.927, 7.144], [0.536, 9.057, 7.099], [10.183, 7.713, 9.186], [8.76, 2.397, 3.833], [2.429, 3.184, 0.846], [9.017, 8.84, 0.405], [9.028, 5.334, 3.98], [2.381, 3.926, 6.072], [7.437, 0.274, 8.0], [10.813, 3.172, 10.733], [2.129, 3.341, 8.907], [4.478, 1.146, 0.889], [0.985, 9.739, 9.771], [0.706, 6.336, 7.148], [2.029, 0.557, 2.294], [3.176, 9.841, 4.133], [2.773, 10.386, 6.737], [0.708, 7.444, 0.348], [3.58, 3.88, 3.298], [6.136, 2.677, 2.655], [0.951, 1.609, 6.952], [7.388, 0.145, 5.068], [10.565, 3.504, 5.784], [9.187, 5.993, 0.31], [9.938, 4.925, 8.687], [8.703, 3.263, 1.157], [7.775, 4.172, 5.785], [2.499, 6.018, 1.99], [8.197, 3.045, 8.15], [6.077, 5.257, 3.606], [8.786, 0.607, 10.118], [6.213, 2.648, 7.166], [3.111, 9.16, 10.963], [3.839, 0.156, 9.221], [4.865, 3.134, 5.189]], "O": [[5.616, 7.557, 10.755], [0.793, 10.777, 4.6], [7.185, 6.922, 5.272], [5.401, 10.931, 3.127], [3.012, 7.852, 6.249], [8.884, 6.834, 7.193], [2.273, 7.598, 8.842], [0.142, 4.91, 1.659], [9.937, 0.419, 1.324], [5.054, 8.545, 4.667], [5.736, 10.098, 10.766], [2.678, 1.623, 4.618], [7.681, 8.991, 6.654], [4.903, 8.653, 2.0], [10.904, 7.251, 2.729], [9.794, 1.187, 6.024], [9.485, 10.112, 8.349], [9.609, 7.825, 4.843], [1.952, 1.05, 10.742], [0.68, 5.825, 4.563], [6.081, 1.712, 9.825], [7.365, 0.914, 1.665]], "Si": [[6.882, 10.451, 6.494], [9.896, 4.442, 0.638], [3.801, 9.371, 5.783], [2.771, 1.477, 1.177], [4.666, 9.517, 3.391], [2.722, 4.39, 1.95], [8.62, 1.13, 4.943], [2.288, 2.704, 7.388], [2.213, 0.268, 3.91], [2.45, 10.584, 10.062], [4.784, 8.807, 0.338], [1.677, 7.745, 7.267], [1.808, 8.239, 10.26], [1.466, 3.025, 10.322], [9.964, 7.437, 10.875], [5.324, 3.757, 3.669], [7.836, 2.448, 2.338], [10.815, 9.224, 8.592], [0.894, 6.372, 1.677], [7.358, 5.432, 4.674], [10.264, 6.402, 8.041], [5.738, 1.109, 2.085], [9.028, 10.477, 0.364], [3.184, 3.113, 4.84], [9.217, 3.811, 4.832], [8.406, 7.728, 5.949], [5.044, 0.579, 10.358], [6.949, 1.852, 8.468], [10.3, 6.512, 4.081], [3.972, 0.256, 7.484]], "Sr": [[7.361, 8.326, 9.118], [3.611, 6.431, 4.328], [7.031, 6.539, 1.532], [0.309, 9.698, 2.382]]}}, "structure_relaxed_by_dft": {"cubic_cell_side_angstrom": 10.986, "positions_angstrom": {"Al": [[0.833, 4.879, 6.037], [1.056, 10.767, 6.413], [9.617, 1.877, 0.25]], "B": [[4.982, 2.573, 6.464], [7.382, 3.385, 6.891], [9.16, 3.937, 8.484], [8.639, 0.058, 8.768], [10.816, 2.174, 6.298]], "N": [[5.213, 10.24, 6.733], [3.869, 1.941, 7.136], [0.564, 9.045, 7.089], [10.159, 7.713, 9.158], [8.755, 2.381, 3.834], [2.418, 3.185, 0.852], [8.997, 8.805, 0.407], [9.018, 5.328, 3.963], [2.362, 3.926, 6.081], [7.442, 0.252, 7.998], [10.806, 3.135, 10.744], [2.125, 3.332, 8.917], [4.466, 1.153, 0.898], [0.98, 9.737, 9.768], [0.732, 6.332, 7.156], [2.008, 0.542, 2.293], [3.179, 9.857, 4.155], [2.785, 10.398, 6.746], [0.704, 7.443, 0.332], [3.552, 3.899, 3.295], [6.119, 2.69, 2.671], [0.943, 1.612, 6.967], [7.445, 0.044, 5.033], [10.564, 3.512, 5.783], [9.215, 5.964, 0.304], [9.962, 4.904, 8.684], [8.704, 3.262, 1.17], [7.763, 4.161, 5.761], [2.505, 6.042, 1.981], [8.184, 3.047, 8.143], [6.06, 5.282, 3.584], [8.8, 0.589, 10.11], [6.234, 2.576, 7.11], [3.114, 9.173, 10.958], [3.833, 0.181, 9.231], [4.847, 3.199, 5.203]], "O": [[5.605, 7.566, 10.778], [0.789, 10.8, 4.621], [7.172, 6.909, 5.282], [5.391, 10.955, 3.151], [3.041, 7.855, 6.256], [8.922, 6.768, 7.137], [2.299, 7.606, 8.844], [0.184, 4.895, 1.657], [9.92, 0.389, 1.34], [5.068, 8.564, 4.682], [5.729, 10.11, 10.773], [2.714, 1.63, 4.602], [7.681, 8.955, 6.693], [4.888, 8.679, 2.019], [10.878, 7.244, 2.705], [9.761, 1.212, 6.054], [9.533, 10.151, 8.307], [9.58, 7.838, 4.808], [1.937, 1.064, 10.745], [0.665, 5.834, 4.557], [6.092, 1.712, 9.815], [7.347, 0.931, 1.672]], "Si": [[6.904, 10.426, 6.487], [9.917, 4.417, 0.643], [3.819, 9.384, 5.798], [2.761, 1.485, 1.197], [4.665, 9.537, 3.411], [2.674, 4.403, 1.953], [8.628, 1.1, 4.931], [2.284, 2.712, 7.391], [2.213, 0.277, 3.915], [2.441, 10.59, 10.055], [4.775, 8.824, 0.361], [1.701, 7.736, 7.268], [1.812, 8.243, 10.263], [1.46, 2.977, 10.328], [9.958, 7.417, 10.848], [5.305, 3.779, 3.671], [7.821, 2.455, 2.343], [10.817, 9.214, 8.57], [0.897, 6.385, 1.66], [7.346, 5.43, 4.657], [10.274, 6.388, 8.032], [5.726, 1.124, 2.096], [9.06, 10.439, 0.335], [3.173, 3.137, 4.841], [9.217, 3.802, 4.821], [8.403, 7.71, 5.952], [5.038, 0.599, 10.365], [6.953, 1.837, 8.451], [10.281, 6.514, 4.063], [3.982, 0.271, 7.494]], "Sr": [[7.259, 8.403, 9.15], [3.655, 6.47, 4.301], [7.049, 6.48, 1.48], [0.264, 9.687, 2.456]]}}, "notes_on_the_results": {"known_limit": "Over the 6 cells of amorphous Si₇₁B₁₃Al₈Sr₈ oxynitride with 62% N, 3 of the 33 B atoms have only two neighbours. The learned potential's fast quench often leaves such atoms, so boron's coordination here, and the properties that depend on it, needn't be a real glass's."}, "run_times": ["melt and quench on the learned potential PET-MAD-S 1.6 (with VASP's single points, to correct its pressure), 6 runs (98 to 103 atoms): 6,664 to 6,924 s each on 4 vCPUs (AMD EPYC).", "r²SCAN+rVV10 relaxation in VASP, 6 runs (98 to 103 atoms): 369 to 1,473 s each on 16 vCPUs (AMD EPYC).", "r²SCAN response to a field in VASP, 4 runs (100 to 103 atoms): 709 to 1,687 s each on 16 vCPUs (AMD EPYC).", "r²SCAN+rVV10 force constants in VASP, 4 runs (100 to 103 atoms): 497 to 625 s each on 16 vCPUs (AMD EPYC).", "r²SCAN+rVV10 elastic constants in VASP, 6 runs (98 to 103 atoms): 893 to 1,171 s each on 16 vCPUs (AMD EPYC).", "HSE06 levels in VASP, 4 runs (100 to 103 atoms): 98 to 254 s each on 16 vCPUs (AMD EPYC).", "r²SCAN optical spectrum in VASP, 4 runs (100 to 103 atoms): 520 to 845 s each on 16 vCPUs (AMD EPYC)."]}